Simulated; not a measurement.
{"formula": "K2LiPuBr6", "space_group": "P2_1/c", "property": "orbital make-up of the electronic states", "method": {"name": "r²SCAN+U (U = 1 eV on Pu), with Löwdin's projections of the states", "program": "dft", "known_error": "We haven't tested it with a U on an f shell, and without a U another choice of orbitals often changes a share by 10 to 60% of itself, and typically moves a centre by 0.1 eV, or by 0.3 for an early metal's d and 0.7 for a metal's p."}, "notes": ["The DFT code projects the states on free atoms' orbitals, made orthogonal by Löwdin's method, and our own script averages over energy, so counts and shares are approximate.", "A shell's centre is the mean energy of the middle 80% of its filled states, over all its element's atoms, and its marks are the means around their 10% and 90% points. Its count includes its share of the bonds, so a formally empty shell has one too.", "Energies are from the valence-band top, and states are counted down to −12 eV, or −17 for K 3p, Pu 6d and Br 4p. A shell may have gaps between its marks, so its centre is a mean and needn't be a level. Weight in a distant band can pull a mark far out, and the centre too.", "The U lowers the filled states of the shell that it acts on and raises the empty ones, so these figures depend on its size.", "In reality the 5f states of Pu are much changed by spin–orbit coupling and by correlation, which are left out, so their figures are only a rough guide.", "The shares of the highest filled and the lowest empty state are means over any states that are degenerate with them. Those within 0.3 eV can differ, since a flatter band nearby can outweigh that state.", "The rest of the states lies in shells that aren't named, such as most elements' outer s, or in no orbital, as between the atoms. Most metals' empty p shells aren't projected on, so their neighbours' counts and shares take in part of that weight.", "The d shell of Pu is wide enough to take in part of the neighbours' states, so its weight in the filled states can be too high.", "These states are calculated without spin–orbit coupling, which would split Br 4p.", "The remaining notes are on the crystal's structure and ground state.", "With spin–orbit coupling a gap in r²SCAN+U is usually too narrow, so it needn't be nearer the real one than the gap without.", "r²SCAN+U can choose the wrong magnetic order, or give one to a crystal that really has none."], "caution": "The crystal's structure or ground state is in some doubt; see the notes after the results.", "values": {"filled_shells": {"K 3p": {"electrons_per_atom": 6.0, "centre_eV": -12.72, "lower_mark_eV": -12.8, "upper_mark_eV": -12.7}, "Pu 6d": {"electrons_per_atom": 1.9, "centre_eV": null, "lower_mark_eV": null, "upper_mark_eV": -1.8}, "Pu 5f": {"electrons_per_atom": 5.3, "centre_eV": -0.56, "lower_mark_eV": -1.9, "upper_mark_eV": 0.0}, "Br 4p": {"electrons_per_atom": 5.5, "centre_eV": -1.95, "lower_mark_eV": -3.0, "upper_mark_eV": -1.2}}, "shares_within_0.3_eV_of_the_valence_band_top_percent": {"Pu 5f": 87, "Br 4p": 12, "the rest": 1}, "shares_within_0.3_eV_of_the_conduction_band_bottom_percent": {"Pu 5f": 92, "Br 4p": 6, "the rest": 1}, "shares_of_the_highest_filled_state_percent": {"Pu 5f": 98, "Br 4p": 2}, "shares_of_the_lowest_empty_state_percent": {"Pu 5f": 93, "Br 4p": 5, "the rest": 2}, "other_spins_edge_below_the_valence_band_top_eV": 1.09, "other_spins_edge_above_the_conduction_band_bottom_eV": 1.71, "top_and_bottom_have_opposite_spins": false}, "structure": {"cell": {"a": 7.53, "b": 7.925, "c": 13.088, "beta": 124.35}, "sites": [["K", "4e", 0.2209, 0.0765, 0.7466], ["Li", "2a", 0, 0, 0], ["Pu", "2d", 0.5, 0, 0.5], ["Br", "4e", 0.1383, 0.2027, 0.4488], ["Br", "4e", 0.2553, 0.6958, 0.4508], ["Br", "4e", 0.3428, 0.0235, 0.2434]], "relaxed_in": "r²SCAN+U (U = 1 eV on Pu)", "starting_structure": "a calculated one from the Alexandria database"}, "ground_state": {"method": "r²SCAN+U", "program": "dft", "energy_above_hull_meV_per_atom": 24, "magnetic_order": "ferromagnetic", "kind_of_order_is_decided_in_this_method": false}, "notes_on_the_results": {"notes": ["Part of Pu 6d lies far down, among the s bands, which pull its lower mark down to −14.2 eV, and can pull its centre too, which comes out at −4.60 eV, so neither is given as a value.", "The highest energy at which K 3p holds most of the states is −12.62 eV, and the next band begins 8.90 eV above that.", "The remaining notes are on the crystal's structure and ground state.", "The ground state's moments on plutonium are the spins alone, without the orbital moments that spin–orbit coupling brings. The real moments on plutonium, and their order, may be quite different, or they may vanish.", "The magnetic order is undecided, since the lowest states are too close to rank with confidence. The spins lie 7.5 Å or more apart and hardly couple, so they would be paramagnetic at all but the lowest temperatures.", "The electrons with a U may settle in several states, and this is the lowest that a search found in this cell."]}, "run_times": {"this_property": ["r²SCAN+U single point with density of states (20 atoms, 48 k-points, 280-point k-mesh for the density of states, spin-polarised): 1.9 min on 16 vCPUs (Intel Xeon)."]}}